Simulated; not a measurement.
{"formula": "Hg2ZnS3", "space_group": "Cmc2_1", "property": "point defect", "of": {"defect": "S on Zn's site"}, "method": {"name": "DD-RSH-CAM supercell at one k-point, with the atoms held where r²SCAN left them after a search in PBEsol, and corrected for its size", "program": "VASP 6.6.1, with our DFT code for the band gap and the permittivities, and pydefect 0.10.1 for the correction", "known_error": "This sort of defect wasn't checked systematically, but donors' levels deeper than 0.1 eV were 0.4 eV from measured ones on average, and anion vacancies' 0.2 eV."}, "notes": ["Charges from +4 to 0 were calculated, in a supercell of 48 atoms whose images lie 9.7 Å apart. There, at one mean-value k-point, away from Γ, VASP relaxed 16 defect structures with PBEsol, and then, with r²SCAN, the best at each charge that the defect held. A relaxation stops, often at its first step in the second functional, once it is predicted to gain under 4 meV more in the first or 8 meV in the second, and that gain is counted. One that runs out of steps may have up to 50 meV left. The size correction (after Kumagai and Oba) uses a static permittivity of 15.1 to 16.4 by axis.", "Only the nearest neighbours are listed, so longer bonds may be left out."], "caution": "Some of these results are doubtful; see the notes after them.", "values": {"host_band_gap_eV": 1.59, "stable_charges": null, "transition_levels": [{"charges": "+3/+1", "above_valence_band_eV": null, "below_conduction_band_eV": null}, {"charges": "+1/0", "above_valence_band_eV": 1.07, "below_conduction_band_eV": 0.53}]}, "structure": {"cell": {"a": 12.163, "b": 7.035, "c": 6.626}, "sites": [["Hg", "8b", 0.1621, 0.1712, 0], ["Zn", "4a", 0, 0.3397, 0.4985], ["S", "4a", 0, 0.3579, 0.8524], ["S", "8b", 0.1558, 0.1774, 0.3876]], "relaxed_in": "r²SCAN", "starting_structure": "a calculated one from the Alexandria database"}, "ground_state": {"method": "r²SCAN", "program": "our DFT code", "energy_above_hull_meV_per_atom": 27, "magnetic_order": "none"}, "notes_on_the_results": {"notes": ["VASP then ran DD-RSH-CAM on five of the defect's structures and on the perfect cell, with the atoms held. Those are the states that were stable in r²SCAN or might become so, and the hybrid hasn't tested any other charge. The valence-band top is the perfect cell's highest level, moved by r²SCAN's step from its k-point to the true top, and the gap of 1.6 eV is DD-RSH-CAM's by our DFT code. These values leave out spin–orbit coupling, which narrows the ground state's gap by 0.02 eV. DD-RSH-CAM's share of exact exchange falls from 100% at short range to 13% at long range, which is the inverse of the crystal's electronic permittivity, and is half way between at 0.4 Å.", "At a charge of +2 it was run only without spin, between two states that have spin. So a lower state there may have been missed, and the level that skips it isn't settled.", "As the Fermi level rises through the gap, the defect's charge seems to go from +3 to +1, then 0. (+3/+1) isn't settled, and came out 0.56 eV above the valence-band top and 1.03 eV below the conduction-band bottom. It takes more than one electron at once, but there the charge +2 lies 0.02 eV higher, so near that a negative U isn't shown. (+1/0) lies 1.07 eV above the valence-band top and 0.53 eV below the conduction-band bottom. No negative state was found to be stable in the gap.", "Counting from the valence-band top, the study from r²SCAN's energies, in HSE06's gap of 1.3 eV, has (+3/+2) at 0.13 eV; (+2/+1) at 0.43 eV; (+1/0) at 0.83 eV. That puts (+3/+2) 1.12 eV, (+2/+1) 0.83 eV and (+1/0) 0.43 eV below HSE06's conduction-band bottom.", "At a charge of +3, with one unpaired electron and 50% of the atoms' spin on one S, it has 3 S at 2.04 Å, where Zn had 4 S at 2.34 Å (of which 1 S is now 2.84 Å away), and lies 0.3 Å off the site. At a charge of +1, with one unpaired electron and 43% of the atoms' spin on one S, it has 2 S at 2.01 to 2.07 Å, where Zn had 4 S at 2.34 Å (of which 2 S are now 2.88 to 2.91 Å away), and lies 0.6 Å off the site. At a charge of 0, it has 2 S at 2.10 to 2.17 Å, where Zn had 4 S at 2.34 Å (of which 2 S are now 2.77 to 3.17 Å away), and lies 0.9 Å off the site.", "At a charge of +4, DD-RSH-CAM leaves a force of 1.1 eV/Å, net of any in the perfect cell, on an atom of a localised state that misses being stable by 0.49 eV, so that state might gain up to some tenths of an eV by relaxing.", "No run was made at a negative charge, since the search stops where PBEsol shows no level of the defect's own for more electrons, so such a state isn't ruled out.", "The remaining notes are on the crystal's structure and ground state.", "Without spin–orbit coupling, a narrow gap in r²SCAN of a compound of Sb, Te, Hg or Tl can be too wide as well as too narrow."]}, "run_times": {"this_property": ["Our DFT code, r²SCAN DFPT permittivity and Born charges with their ground state (12 atoms, 126 k-points, further k-points of its own for the field's response): 79 s on 16 vCPUs (AMD EPYC).", "Our DFT code, RPA@r²SCAN dielectric matrix at one q-point with its ground state (12 atoms, 4 k-points, 1,182 empty bands, 150 eV screening cutoff): 38 s on 16 vCPUs (AMD EPYC).", "Our DFT code, DD-RSH-CAM single point (12 atoms, 64 k-points): 2.0 min on 16 vCPUs (AMD EPYC).", "Our DFT code, r²SCAN single point (12 atoms, 36 k-points): 11 s on 4 vCPUs (AMD EPYC).", "Our DFT code, HSE06 single point (12 atoms, 64 k-points): 1.7 min on 16 vCPUs (AMD EPYC).", "Our DFT code, r²SCAN single point with band energies (12 atoms, 64 k-points, bands at 4 k-points): 15 s on 4 vCPUs (AMD EPYC).", "Our DFT code, r²SCAN DFPT Γ-point phonons, permittivity and Born charges with their ground state (12 atoms, 126 k-points, further k-points of its own for the field's response): 1.8 min on 16 vCPUs (AMD EPYC).", "pydefect, finite-size charge corrections, 20 runs: 2 to 4 s each on 4 vCPUs, summing to 46 s.", "Its runs, timed or not, include those on the perfect crystal, and the semilocal search for the defect's structures."]}}